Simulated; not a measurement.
{"step": "Hf(HN(CH3)2)(N(CH3)2)2N* → Hf(N(CH3)2)2N* + HN(CH3)2*", "face": "HfN(100)", "about": "Part of a network of reactions for the thermal atomic layer deposition of HfN on itself. The slab was cut from the crystal at rev-vdW-DF2's lattice (a = 4.529 Å), and is 6.9 Å thick, with its lowest 50% of atoms held and Hf and N outermost. In rev-vdW-DF2 it had the lowest surface energy of 6 endings with the film's own formula, of 6 low-index faces that aren't polar, each in its smallest cell. In rev-vdW-DF2's tests of this slab with Cl, CO and an adatom, a finer k-mesh than the energies' moved an energy of adsorption by up to 0.02 eV (1.1%), a wider cell (where the site was the same) by 0.01 eV (0.6%), and more held layers by 0.07 eV (3.0%), where the percentages are of those energies' mean size. Its low work function can bring the program's warning of density in the vacuum, but 7.5 Å more vacuum moved the energies of NH₃, NH₂ and Br by at most 0.001 eV (0.1% of their binding). Vibrations are taken on a rigid slab, so by the reduced mass the stretch of a bond to one of its N, other than H's, can be a quarter or more too low.", "method": "Plane-wave PAW DFT in our DFT code. rev-vdW-DF2 made the structures and vibrations, from starts that learned potentials proposed, and r²SCAN+rVV10, optB88-vdW and RPBE are single points on those structures. optB88-vdW is close kin to rev-vdW-DF2, so their agreement shows little, and RPBE has no dispersion, so it binds large fragments too weakly. A star marks what is adsorbed. Each fragment is alone in its cell on a clean face, where a film that grows is crowded and rough. Energies are electronic, with no zero-point energy unless they say so. The slab is Hf60N60, with its lowest 60 atoms held, in a cell of 1.54 nm² by 27.5 Å, with a dipole correction. Its k-mesh is 2×2 shifted for structures and 3×3 shifted for energies, which are extrapolated from a Gaussian smearing of 0.2 eV. Each energy had a search for lower electronic states. rev-vdW-DF2's also tested for a magnet, and the other methods have spin only where it found one. Wavenumbers are with the slab held still, so by the reduced mass the stretch of a bond to one of its atoms is too low, by up to about half where that atom is much the lighter. Reactants and products are each at their lowest found, and apart, from runs that aren't among those timed here. Atoms count as bonded within 1.22 times the sum of their covalent radii plus 0.1 Å, and hollows of different stacking aren't told apart.", "search": "The learned potential PET-MAD began 36 scans and 80 guesses with the bonds half made, and refined the lowest, which it also tried at 24 other places. Another learned potential climbed from 32 copies of the lowest tops. DFT tried 4 of the lowest paths, and a lower one may exist. Moves between sites and conformers are taken to be faster than the step. One calculator jumped between all these structures, which is the likely cause of any warning on its trajectory's energy.", "known_errors": ["Against 15 barriers of small molecules on Ru, Rh, Ir and NiAl, derived from measurements (three are those of functionals that match molecular beams, one of them RPBE), the mean absolute error was 0.41 eV (46% of the mean size) in rev-vdW-DF2, 0.50 (55%) in r²SCAN+rVV10, 0.35 (39%) in optB88-vdW and 0.16 (18%) in RPBE. On average rev-vdW-DF2 put the 7 from the gas 0.56 eV (77%) too low, the 5 splittings on the surface 0.29 eV (31%) too low and the 3 recombinations 0.28 eV (22%) too high. In rev-vdW-DF2, 29 differences between them of over 0.2 eV (0.87 on average) were 58% off, and 86% had the right sign. So rev-vdW-DF2 missed our pass mark (0.2 eV and 25%, with differences under 50% off and 85% right in sign). RPBE met it. Trends between faces are barely tested. No measured case had a halogen, a precursor or a large ligand, or was on Mo or a silicide.", "In all 26 whole reactions that were checked against tabulated enthalpies (of metal halides, carbonyls and RuO₄), all four methods put the way from the gaseous precursor to the film too far uphill, by a mean 1.6 to 1.9 eV a molecule (47% to 57% of the mean size). Their spread doesn't show this error, and how it's shared among the steps is unknown.", "A random 162 steps were searched again on PET-MAD alone, about three times as hard and from another seed. In rev-vdW-DF2 its top was over 0.1 eV lower (about 14% of a typical barrier) in 24, and that much higher in 11. Only 10 of the lower ones were converged saddles that lead to the products, and those were at most 0.5 eV lower.", "As a test of the program alone, VASP made r²SCAN+rVV10 single points on the same structures for 1099 steps of smaller fragments without spin. Its barriers differed from our DFT code's by a mean 0.004 eV (0.6% of their mean size), and by at most 0.03."], "outcome": "On the lowest proposed path DFT found no saddle, and its products relaxed straight back to the reactants. The path may rise further, so the barrier is a lower bound for it. The top is no stationary point: DFT relaxed it with its reacting coordinates held where PET-MAD's path was highest, and with springs on any other bond within the adsorbate that was about to part.", "top_above_the_reactants_eV": {"r²SCAN+rVV10": 1.12, "optB88-vdW": 1.02, "RPBE": 0.41}, "reaction_energy_eV": {"rev-vdW-DF2": 0.12, "r²SCAN+rVV10": 0.14, "optB88-vdW": 0.11, "RPBE": 0.28, "range": "0.17 eV, 105% of their mean size (0.03 eV without RPBE)", "signs": "agree"}, "rates": {"about": "By transition-state theory, at kT/h over the highest in free energy of the top and the two sides, with no tunnelling, diffusion or count of equivalent paths. Where two fragments meet, a constant is per site, and is to be multiplied by both coverages. The adsorbate's atoms vibrate harmonically on a rigid slab, with imaginary modes and those under 50 cm⁻¹ raised to that, which understates the entropy of what is loosely bound.", "°C": [200, 300, 400], "forward": {"rev-vdW-DF2_zero_point_change_to_the_top_eV": -0.05, "rev-vdW-DF2_prefactor_over_the_top_at_300_°C_per_s": "1.8e+14", "log10_rate_constant_per_s": {"rev-vdW-DF2": [4.3, 6.1, 7.4], "r²SCAN+rVV10": [2.8, 4.9, 6.3], "optB88-vdW": [3.8, 5.7, 7.0], "RPBE": [10.3, 11.0, 11.4], "range": [7.5, 6.1, 5.1], "range_without_RPBE": [1.5, 1.2, 1.1]}}, "backward": {"rev-vdW-DF2_zero_point_change_to_the_top_eV": -0.04, "rev-vdW-DF2_prefactor_over_the_top_at_300_°C_per_s": "9.4e+13", "log10_rate_constant_per_s": {"rev-vdW-DF2": [5.2, 6.8, 7.9], "r²SCAN+rVV10": [3.9, 5.7, 7.0], "optB88-vdW": [4.6, 6.3, 7.5], "RPBE": [13.0, 13.1, 13.1], "range": [9.1, 7.4, 6.1], "range_without_RPBE": [1.3, 1.1, 0.9]}}}, "in_rev-vdW-DF2": {"apart": {"Hf(HN(CH3)2)(N(CH3)2)2N*": "Hf to 4 Hf and 1 N; N to 1 Hf (×3)", "Hf(N(CH3)2)2N*": "Hf to 4 Hf and 1 N; N to 1 Hf (×3)", "HN(CH3)2*": "N to 1 Hf"}, "along_the_path": {"before": {"eV_against_the_top_on_the_structures_mesh": -0.99, "parting_Hf1–N6_Å": 2.41, "bonded": "Hf to 4 Hf and 1 N; N to 1 Hf (×3)"}, "top": {"eV_against_the_top_on_the_structures_mesh": 0.0, "parting_Hf1–N6_Å": 4.09, "bonded": "Hf to 4 Hf and 1 N; N to 1 Hf (×3)"}}, "at_the_top": {"bonds_to_the_slab_Å": {"Hf1–N(s)": [2.11], "Hf1–Hf(s)": [2.99, 3.19, 3.19, 3.36], "N16–Hf(s)": [2.38], "N25–Hf(s)": [2.38], "N30–Hf(s)": [2.0]}, "own_bonds_Å": {"C2–N6": 1.46, "N6–C8": 1.46, "Hf1–N16": 2.25, "C12–N16": 1.47, "N16–C17": 1.47, "Hf1–N25": 2.25, "C21–N25": 1.47, "N25–C26": 1.47, "Hf1–N30": 1.89}, "bader_charge_e": -0.92, "bader_charges_e": {"Hf1": 1.93, "C2": 0.35, "C8": 0.34, "C12": 0.31, "N16": -1.21, "C17": 0.29, "C21": 0.31, "N25": -1.21, "C26": 0.29, "N30": -1.4}, "work_function_eV": {"clean": 2.87, "with_it": 2.54}, "d_band_centre_of_the_bonded_atoms_when_clean_eV": 1.44, "largest_move_of_a_slab_atom_Å": 0.31, "wavenumbers_cm-1": "43i 29 45 52 57 74 78 91 95 99 147 150 161 167 171 230 234 236 243 248 262 268 269 273 279 280 369 377 378 473 478 592 734 764 900 907 923 1002 1025 1026 1067 1068 1069 1099 1101 1114 1115 1141 1150 1201 1202 1226 1369 1369 1393 1394 1395 1405 1406 1418 1422 1426 1427 1433 1435 1436 1443 1447 1448 1465 1466 2753 2758 2812 2813 2852 2855 2862 2871 2872 2880 2966 2968 2971 2975 3016 3017 3017 3019 3406", "structure_Å": "Hf1 0.00 0.00 2.16; C2 -1.04 -0.12 6.81; H3 -0.28 0.67 6.72; H4 -1.17 -0.37 7.89; H5 -2.00 0.29 6.45; N6 -0.67 -1.26 5.99; H7 0.27 -1.58 6.24; C8 -1.61 -2.38 6.10; H9 -2.58 -2.07 5.69; H10 -1.25 -3.22 5.50; H11 -1.77 -2.72 7.14; C12 -3.13 0.15 2.93; H13 -3.09 0.14 4.04; H14 -3.09 -0.89 2.57; H15 -4.13 0.57 2.66; N16 -2.04 0.94 2.36; C17 -2.10 2.29 2.95; H18 -1.27 2.90 2.58; H19 -2.02 2.25 4.06; H20 -3.07 2.78 2.72; C21 1.59 -2.69 2.94; H22 2.43 -3.38 2.67; H23 0.66 -3.14 2.58; H24 1.57 -2.65 4.04; N25 1.79 -1.35 2.36; C26 3.00 -0.77 2.96; H27 2.93 -0.73 4.07; H28 3.90 -1.40 2.73; H29 3.15 0.25 2.59; N30 0.97 1.62 2.13; Hf(s) -1.28 -2.14 -0.10; Hf(s) 1.14 1.90 0.16; Hf(s) 1.92 -1.33 -0.01; Hf(s) -2.07 1.06 -0.01; N(s) -0.06 -0.11 0.05"}}, "notes": ["Whatever has over nine atoms other than H is in a wider cell than the rest. Each energy is taken against its own cell's clean slab."], "run_times": ["a search for a fragment's poses with the learned potential PET-MAD (150 atoms): 1,387 s on 16 vCPUs (AMD EPYC).", "a search for a step's saddles with the learned potential PET-MAD (150 atoms): 6,926 s on 16 vCPUs (AMD EPYC).", "rev-vdW-DF2 search for a saddle and its ends in our DFT code, with the learned potential PET-MAD choosing the steps, 2 runs (150 atoms): 1,988 to 3,265 s each on 16 vCPUs (AMD EPYC).", "rev-vdW-DF2 relaxation of a slab in our DFT code (120 atoms): 125 s on 16 vCPUs (AMD EPYC).", "a run of our DFT code that needed more memory, 2 runs (120 to 150 atoms): 345 to 374 s each on 16 vCPUs (AMD EPYC).", "rev-vdW-DF2 single point on a slab in our DFT code, with a search for lower electronic states, 2 runs (120 to 150 atoms): 1,068 to 1,102 s each on 32 vCPUs (AMD EPYC, Intel Xeon).", "r²SCAN+rVV10 single point on a slab in our DFT code, with a search for lower electronic states, 2 runs (120 to 150 atoms): 994 to 1,222 s each on 16 vCPUs (Intel Xeon).", "optB88-vdW single point on a slab in our DFT code, with a search for lower electronic states, 2 runs (120 to 150 atoms): 262 to 323 s each on 16 vCPUs (Intel Xeon).", "RPBE single point on a slab in our DFT code, with a search for lower electronic states, 2 runs (120 to 150 atoms): 226 to 251 s each on 16 vCPUs (AMD EPYC, Intel Xeon).", "rev-vdW-DF2 single point on a slab in our DFT code, with a search for lower electronic states (120 atoms): 122 s on 16 vCPUs (AMD EPYC).", "searches for saddles and their ends with a learned potential, and not DFT (150 atoms): 37 s on one shared H100.", "rev-vdW-DF2 force constants of an adsorbate by finite differences in our DFT code, 5 runs (150 atoms): 1,704 to 8,100 s each on 16 vCPUs (AMD EPYC, Intel Xeon)."]}